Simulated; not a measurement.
{"formula": "ScPtSb", "space_group": "F-43m", "property": "large polarons", "method": {"name": "r²SCAN, by Fröhlich's model and Feynman's solution of it, from the band masses, the Born charges and the vibrations at Γ", "program": "dft", "known_error": "In our tests on six simple semiconductors and halides, the electrons' coupling lay within 20% of the value that follows from measurements in five (listed by Devreese, arXiv:cond-mat/0004497) and was half of it in CuCl (whose measured phonon we took from memory), and holes, edges of d or f bands and compounds of Pb, Bi or Po weren't tested."}, "notes": ["Spin–orbit coupling is left out. Where the edge is made of the p, d or f levels of Pt or Sb, it can change a mass severalfold, and the other values change with the mass.", "Masses are in electron masses, at the polar phonons' energy from each band edge, and α is the Fröhlich coupling. The model leaves out short-range forces, which can trap a carrier whatever its α.", "The remaining notes are on the crystal's structure and ground state.", "With spin–orbit coupling a gap in r²SCAN is usually too narrow, so it needn't be nearer the real one than the gap without."], "caution": "Some of these results are doubtful; see the notes after them.", "structure": {"cell": {"a": 6.352}, "sites": [["Sc", "4a", 0, 0, 0], ["Pt", "4c", 0.25, 0.25, 0.25], ["Sb", "4b", 0.5, 0.5, 0.5]], "relaxed_in": "r²SCAN", "starting_structure": "a calculated one from the Materials Project"}, "values": {"electron_frohlich_coupling": 0.238, "electron_polaron_binding_meV": 5.8, "electron_polaron_mass_m_e": 1.2, "hole_frohlich_coupling": 0.135, "hole_polaron_binding_meV": 3.3, "hole_polaron_mass_m_e": 0.39, "mean_longitudinal_polar_phonon_meV": 24}, "ground_state": {"method": "r²SCAN", "program": "dft", "energy_above_hull_meV_per_atom": 0, "magnetic_order": "none"}, "notes_on_the_results": {"notes": ["ε∞ is 15.99 and ε₀ is 18.7, and 1/ε∞ − 1/ε₀, as a mean over directions, is 0.00900. The longitudinal polar modes that screen most lie between 20 and 29 meV.", "Electrons, at X: the conductivity mass is 1.1, and α uses ⟨√m⟩² = 1.2. Summed over the polar modes, α is 0.24, and with a mean phonon of 24 meV the length √(ħ/2mω) is 11.2 Å. The polaron is bound by 5.8 meV, and its mass is 1.2. With the band's anisotropy, the coupling is taken to add to the polaron's mass as α = 0.27 would in a round band. By direction and band, the masses run from about 0.82 to 3.5 or more, so one mass stands for them only roughly.", "Holes, at Γ: the conductivity mass is 0.38, and α uses ⟨√m⟩² = 0.40, over 3 bands. Summed over the polar modes, α is 0.14, and with a mean phonon of 24 meV the length √(ħ/2mω) is 19.8 Å. The polaron is bound by 3.3 meV, and its mass is 0.39. With the band's anisotropy, the coupling is taken to add to the polaron's mass as α = 0.15 would in a round band. By direction and band, the masses run from about 0.087 to 1.9 or more, so one mass stands for them only roughly.", "With so narrow a calculated gap, ε∞ and a light band's mass can be far off, and the polarons' values with them.", "The remaining notes are on the crystal's structure and ground state.", "Without spin–orbit coupling, a narrow gap in r²SCAN of a compound of Sb, Te, Hg or Tl can be too wide as well as too narrow."]}, "run_times": {"this_property": ["r²SCAN DFPT Γ-point phonons, permittivity and Born charges with their ground state (3 atoms, 7×7×7 k-mesh, 7×7×7 k-mesh for the density and further k-points of its own for the field's response): 21 s on 4 vCPUs (Intel Xeon).", "r²SCAN single point with band energies, 2 runs (3 atoms, 7×7×7 k-mesh): 5 s (bands at 56 k-points) and 5 s (bands at 49 k-points) on 4 vCPUs (AMD EPYC).", "Together these used 2.1 vCPU-minutes."]}}